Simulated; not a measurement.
{"formula": "Cs2NaGaF6", "space_group": "R-3m", "property": "electronic permittivity and Born charges", "method": {"name": "HSE06 perturbation theory, with the ions held, on the structure from r²SCAN", "program": "dft", "known_error": "In our tests of HSE06 on 19 crystals without moments, the electronic permittivity was typically 2% from the measured one, and at worst 35% too low."}, "notes": ["The indices and the reflectance, at normal incidence, hold well below the gap and above the vibrations, and the polarisability is by Clausius and Mossotti's relation. A single permittivity is a mean over directions, and the single index and the reflectance follow from the mean electronic permittivity. The principal indices are listed lowest first, and the birefringence is their spread.", "Tensors have x along a and y in the plane of a and b, and a Born tensor is that of the atom at its site's listed position, with a row for each direction of the field. An element's sites are numbered in the structure's order.", "The structure's stability wasn't tested in HSE06.", "The remaining notes are on the crystal's structure and ground state.", "The gap of a halide in r²SCAN is typically 25 to 35% too narrow, by our tests."], "values": {"electronic_permittivity": 2.17, "refractive_index": 1.47, "principal_refractive_indices": [1.469, 1.475, 1.475], "birefringence": 0.006, "reflectance_below_the_gap": 0.037, "electronic_polarisability_Å3_per_formula_unit": 11.3, "electronic_permittivity_tensor": [[2.18, 0, 0], [0, 2.18, 0], [0, 0, 2.16]], "born_charges_e": [{"site": "Cs1", "mean": 1.34, "tensor": [[1.35, 0, 0], [0, 1.35, 0], [0, 0, 1.31]]}, {"site": "Cs2", "mean": 1.35, "tensor": [[1.38, 0, 0], [0, 1.38, 0], [0, 0, 1.29]]}, {"site": "Na", "mean": 1.13, "tensor": [[1.11, 0, 0], [0, 1.11, 0], [0, 0, 1.16]]}, {"site": "Ga1", "mean": 2.94, "tensor": [[2.9, 0, 0], [0, 2.9, 0], [0, 0, 3.01]]}, {"site": "Ga2", "mean": 2.96, "tensor": [[3.02, 0, 0], [0, 3.02, 0], [0, 0, 2.83]]}, {"site": "F1", "mean": -1.13, "tensor": [[-1.2, 0.09, 0.22], [0.09, -1.09, -0.13], [0.18, -0.1, -1.11]]}, {"site": "F2", "mean": -1.12, "tensor": [[-1.18, 0.1, -0.16], [0.1, -1.07, 0.09], [-0.17, 0.1, -1.12]]}]}, "structure": {"cell": {"a": 6.227, "c": 30.17}, "sites": [["Cs", "6c", 0, 0, 0.1278], ["Cs", "6c", 0, 0, 0.2818], ["Na", "6c", 0, 0, 0.403], ["Ga", "3a", 0, 0, 0], ["Ga", "3b", 0, 0, 0.5], ["F", "18h", 0.1411, 0.8589, 0.4621], ["F", "18h", 0.1458, 0.8542, 0.036]], "relaxed_in": "r²SCAN", "starting_structure": "a calculated one from the Materials Project"}, "ground_state": {"method": "r²SCAN", "program": "dft", "energy_above_hull_meV_per_atom": 0, "magnetic_order": "none"}, "run_times": {"this_property": ["HSE06 single point (20 atoms, 16 k-points): 14 s on 16 vCPUs (AMD EPYC).", "HSE06 DFPT permittivity and Born charges with their ground state (20 atoms, 16 k-points, further k-points of its own for the field's response): 67 s on 16 vCPUs (AMD EPYC).", "Together these used 22 vCPU-minutes."]}}